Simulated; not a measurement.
{"formula": "Cs2SrPbCl6", "space_group": "Fm-3m", "property": "band gap", "method": {"name": "HSE06, without phonons or spin–orbit coupling, but for the values that name the coupling", "program": "dft", "known_error": "In our tests on ten halides of Tl or Pb, HSE06 without spin–orbit coupling missed the measured gap by 0.3 eV on average, either way."}, "notes": ["The change that spin–orbit coupling makes to the gap is from HSE06 made self-consistent with it.", "In our tests on five halides of Tl or Pb, HSE06's gap with the coupling was 0.4 to 1.0 eV narrower than the measured one."], "values": {"band_gap_eV": 5.27, "gap_type": "direct", "valence_top_at": "L", "conduction_bottom_at": "L", "least_direct_gap_eV": 5.27, "band_gap_with_spin_orbit_eV": 4.52, "least_direct_gap_with_spin_orbit_eV": 4.52}, "structure": {"cell": {"a": 11.267}, "sites": [["Cs", "8c", 0.25, 0.25, 0.25], ["Sr", "4a", 0, 0, 0], ["Pb", "4b", 0.5, 0.5, 0.5], ["Cl", "24e", 0.2494, 0, 0]], "relaxed_in": "r²SCAN+rVV10", "starting_structure": "a calculated one from the Alexandria database"}, "ground_state": {"method": "r²SCAN+rVV10", "program": "dft", "energy_above_hull_meV_per_atom": 39, "band_gap_eV": 4.73, "band_gap_with_spin_orbit_eV": 3.95, "magnetic_order": "none"}, "run_times": {"this_property": ["HSE06 single point with band energies, 2 runs (10 atoms, 16 k-points): 5 s (bands at 1 k-point) and 18 s (bands at 2 k-points) on 16 vCPUs (Intel Xeon).", "HSE06+SOC single point with band energies (10 atoms, 16 k-points, bands at 1 k-point): 50 s on 16 vCPUs (Intel Xeon).", "Together these used 19 vCPU-minutes."]}}